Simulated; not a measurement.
{"formula": "ZnMnSn2O6", "space_group": "R3", "property": "refractive index and optical absorption", "method": {"name": "r²SCAN+U by independent particles, moved to HSE06's gap, without excitons, local fields, phonons or spin–orbit coupling", "program": "dft", "known_error": "We have no test on magnets, and in our tests on 54 other crystals with direct gaps over 1.2 eV, it missed the refractive index measured below the gap by 3% on average."}, "notes": ["In a magnet one shift for all transitions is crude, and those within an ion's own shell, which colour many such crystals, are missing.", "The onsets share the error of HSE06's gap. In our tests on eight chalcogenides of divalent manganese, HSE06 missed the measured gap by 0.3 eV on average, and was about 1 eV too narrow in the one oxide.", "The remaining notes are on the crystal's structure and ground state.", "In our tests on oxides of divalent Mn or Ni, the gap in r²SCAN with a U was mostly too narrow, by up to 1.8 eV.", "r²SCAN+U can choose the wrong magnetic order, or give one to a crystal that really has none."], "values": {"refractive_index_at_long_wavelengths": 1.98, "electronic_permittivity": 3.92, "refractive_index_at_589_nm": 2.04, "refractive_index_at_589_nm_by_polarisation": {"across c": 2.05, "along c": 2.0}, "birefringence_at_long_wavelengths": 0.044, "birefringence_at_589_nm": 0.053, "abbe_number": null, "onset_of_direct_absorption_at_1_per_μm_eV": 3.32, "onset_above_band_gap_eV": 1.19, "onset_of_direct_absorption_at_10_per_μm_eV": 4.46, "direct_absorption_at_589_nm_per_μm": 0, "efficiency_of_an_ideal_solar_cell_0.5_μm_thick_by_direct_absorption_percent": 6.2}, "structure": {"cell": {"a": 5.34, "c": 14.278}, "sites": [["Zn", "3a", 0, 0, 0], ["Mn", "3a", 0, 0, 0.2718], ["Sn", "3a", 0, 0, 0.4848], ["Sn", "3a", 0, 0, 0.786], ["O", "9b", 0.0058, 0.6978, 0.3885], ["O", "9b", 0.0453, 0.3595, 0.5493]], "relaxed_in": "r²SCAN+U (U = 1.7 eV on Mn)", "starting_structure": "a calculated one, made by putting other elements into a structure from the Materials Project or the Crystallography Open Database and relaxing it with the learned potential PET-OMat"}, "ground_state": {"method": "r²SCAN+U", "program": "dft", "energy_above_hull_meV_per_atom": 33, "magnetic_order": "antiferromagnetic"}, "notes_on_the_results": {"notes": ["Every transition is moved up by 0.92 eV, which makes the least direct gap 2.13 eV, as in HSE06. That is also its band gap.", "The transition across r²SCAN+U's least direct gap is weak: its Kane energy 2|p|²/m is 0.04 eV, as a mean over polarisations (0.07 across c and 0.00 along c). The first transition at that point whose mean Kane energy is 1 eV or more lies 1.69 eV higher.", "Direct absorption that is under 1 per μm, but can still matter in a thick piece, begins at the least direct gap of 2.13 eV.", "Some polarisation reaches 1 per μm at 3.20 eV, and at 3.36 eV all of them do, a spread of 0.17 eV. By axis, it is first reached at 3.22 eV across c and 3.36 eV along c.", "The mean index rises by 0.0427 from 656 to 486 nm, for an Abbe number of 24.3, which doesn't count, since the crystal absorbs at or near those wavelengths.", "Sunlight (AM1.5G) offers 11.9 mA/cm² above the band gap of 2.13 eV, of which a film 500 nm thick on a mirror, with no reflection at its front, absorbs 3.8. With only the radiative loss of a perfect absorber with that gap, a film's efficiency would be 6.2%."]}, "run_times": {"this_property": ["HSE06 single point with band energies (20 atoms, 36 k-points, bands at 6 k-points, spin-polarised): 91 s on 16 vCPUs (AMD EPYC).", "r²SCAN+U single point with independent-particle optics, 2 runs (20 atoms, 200 k-points, spin-polarised): 2.2 min (1 k-point for the optics, 36 empty bands) and 30 min (64 empty bands) on 16 vCPUs (AMD EPYC).", "Together these used 9.0 vCPU-hours."]}}